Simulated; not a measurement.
{"formula": "ZnBeTe2", "space_group": "Pmn2_1", "property": "point defect", "of": {"defect": "Al on Be's site"}, "method": {"name": "r²SCAN+rVV10 supercell at one k-point, searched from several starting structures in PBEsol, corrected for its size, and set against HSE06's band edges", "program": "VASP 6.6.1, with our DFT code for the band edges and the permittivity, and pydefect 0.10.1 for the correction"}, "notes": ["Charges from +1 to −1 were calculated, in a supercell of 48 atoms whose images lie 10.2 Å apart. There, at one mean-value k-point, away from Γ, VASP relaxed twelve defect structures with PBEsol, and then, with r²SCAN+rVV10, the best at each charge that the defect held. A relaxation stops, often at its first step in the second functional, once it is predicted to gain under 4 meV more in the first or 8 meV in the second, and that gain is counted. One that runs out of steps may have up to 50 meV left. The size correction (after Kumagai and Oba) uses a static permittivity of 9.2 to 9.4 by axis.", "The remaining notes are on the crystal's structure and ground state.", "The gap in r²SCAN+rVV10 is typically 20 to 30% too narrow, by our tests.", "With spin–orbit coupling a gap in r²SCAN+rVV10 is usually too narrow, so it needn't be nearer the real one than the gap without."], "caution": "Some of these results are doubtful; see the notes after them.", "structure": {"cell": {"a": 4.134, "b": 8.298, "c": 5.859}, "sites": [["Zn", "2a", 0, 0.1342, 0], ["Be", "2a", 0, 0.6169, 0.0014], ["Te", "2a", 0, 0.3887, 0.2672], ["Te", "2a", 0, 0.8625, 0.229]], "relaxed_in": "r²SCAN+rVV10", "starting_structure": "a calculated one from the Alexandria database"}, "values": {"host_band_gap_eV": 2.63, "stable_charges": [1, -1], "transition_levels": [{"charges": "+1/-1", "above_valence_band_eV": 2.21, "below_conduction_band_eV": 0.41}], "formation_energy_with_fermi_level_at_valence_band_top_eV": {"+1": -0.68, "-1": 3.75}, "formation_energy_with_fermi_level_in_mid_gap_eV": 0.63, "growth_for_these_energies": {"favours_the_defect": "most", "chemical_potentials_from_elements_at_0_K_eV": {"Al": -0.01, "Be": 0.0}, "in_equilibrium_with": ["the phases into which the crystal would decompose, in its place", "elemental Be", "solid BeTe from the Materials Project", "solid ZnTe from the Materials Project", "solid ZnAl₂Te₄ from the Materials Project"]}}, "ground_state": {"method": "r²SCAN+rVV10", "program": "our DFT code", "energy_above_hull_meV_per_atom": 13, "magnetic_order": "none"}, "notes_on_the_results": {"notes": ["Aligned by the mean electrostatic potential, HSE06's valence-band top lies 0.27 eV below r²SCAN+rVV10's, and its conduction-band bottom 0.17 eV above r²SCAN+rVV10's, whose gap is 2.19 eV with the supercell's settings. These values leave out spin–orbit coupling, which narrows the ground state's gap by 0.25 eV. Unless it is said below, a deep level stays put while those edges move, so its depth changes by that edge's shift.", "The level (+1/−1) takes more than one electron at once (negative U), and there the charge 0 lies 0.14 eV higher with its electron self-trapped (and its self-interaction taken out).", "At a charge of +1, it has 4 Te at 2.58 to 2.61 Å, where Be had 4 Te at 2.44 to 2.48 Å. At a charge of −1, it has 3 Zn at 2.68 to 3.14 Å and 3 Te at 2.69 to 2.77 Å, where Be had 4 Te at 2.44 to 2.48 Å (of which 1 Te is now 4.20 Å away), and lies 1.8 Å off the site.", "These energies put the crystal 13 meV per atom above its competing phases of other formulas, which is within the functional's error, so it is taken as level with them, which narrows the chemical potentials' range or fixes them.", "The following capture's numbers are only for information, and aren't settled, since one of its two states is never stable. At a charge of 0 the defect can capture a hole from the valence-band top, which frees 2.35 eV. The atoms then move, by 5.2 amu^½ Å in mass-weighted distance, and give 0.46 eV to phonons, so the emission peaks at 1.89 eV. Of that relaxation, 0.04 eV is the correction for the cell's size, mostly for the ions' polarisation beyond it. The motion and its forces are only those within the cell. By the forces that set off that motion, the phonons' mean energy is 23 meV, and so the Huang–Rhys factor is 20. That makes the band 0.24 eV wide at half its height in the cold, and 0.37 eV at 300 K. The two states' parabolas cross 2.0 eV up, which is the classical barrier to capture without light. Any error in HSE06's gap passes into these energies. This capture is at the level (+1/0), 2.35 eV above the valence-band top and 0.28 eV below the conduction-band bottom. That isn't among the levels above, since the state at a charge of 0 misses being stable by 0.14 eV where it comes nearest. In that state the electron traps itself. 26% of its orbital is on one Al, with 40% in all on three Te nearby. The Al's 4 bonds to Te, of 2.58 to 2.61 Å, lengthen by between 0.10 and 0.15 Å. The Al moves 0.28 Å relative to those neighbours.", "With the Fermi level at the valence-band top, the formation energy is 1.67 eV at a charge of 0. By these runs that charge is never stable.", "With the Fermi level less than 0.68 eV above the valence-band top its energy is below zero, so it would form until it had pushed the Fermi level back.", "Only the nearest neighbours are listed, so longer bonds may be left out. HSE06 often makes so wide a gap too narrow, by a few tenths of an eV or, in the widest, by over 2 eV, so levels may lie further from one edge or both than is given, and one just inside the true gap may be missed. The edges' error also passes into the formation energies of charged states, and of those with a shallow or localised carrier."], "on_the_method": {"known_error": "Twenty donors' levels were 0.15 eV from measured ones on average, but the seven deeper than 0.1 eV were 0.4 off and the worst 1.4; formation energies were 0.5 eV off for Schottky and Frenkel pairs, nearly all in halides, and a like calculation of neutral oxygen vacancies was 0.8 eV off."}}, "run_times": {"this_property": ["Our DFT code, r²SCAN single point, 2 runs (8 atoms): 7 s (48 k-points) and 15 s (210 k-points) on 4 vCPUs (AMD EPYC).", "Our DFT code, r²SCAN single point with band energies, 2 runs (8 atoms, 48 k-points): 13 s (bands at 18 k-points) and 26 s (bands at 87 k-points) on 4 vCPUs (AMD EPYC).", "Our DFT code, HSE06 single point with band energies (8 atoms, 64 k-points, bands at 1 k-point): 46 s on 16 vCPUs (Intel Xeon).", "Our DFT code, r²SCAN single point with band energies (8 atoms, 108 k-points, bands at 4 k-points): 11 s on 4 vCPUs (Intel Xeon).", "Our DFT code, r²SCAN DFPT Γ-point phonons, permittivity and Born charges with their ground state (8 atoms, 80 k-points, 350-point k-mesh for the density and further k-points of its own for the field's response): 74 s on 16 vCPUs (Intel Xeon).", "pydefect, finite-size charge corrections, 14 runs: 1 to 3 s each on 4 vCPUs (AMD EPYC), summing to 29 s.", "Its runs, timed or not, include those on the perfect crystal, and any on an element, but not those behind its hull of competing phases."]}}